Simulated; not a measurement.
{"formula": "Mg3MnS4", "space_group": "P2/c", "property": "electric field gradients and quadrupole couplings", "method": {"name": "r²SCAN", "program": "dft", "known_error": "In our tests on 74 crystals, none a known magnet or with a U, 83 quadrupole couplings lay typically 10% from the measured ones, but small ones can be far off, and in four salts with nearly degenerate d orbitals Fe's Mössbauer splittings were mostly 1.6 to 3 times too large."}, "notes": ["The gradients are for atoms at rest. Vzz is the tensor's principal value of largest size. A coupling is the size of eQVzz/h, for the isotope's tabulated quadrupole moment Q (Stone, IAEA, INDC(NDS)-0833, 2021). A site's number counts its element's sites in the structure's order.", "The gradients are those of the magnetic state, whose order, uneven filling of the orbitals or slight distortion can give a site a gradient or an asymmetry that the structure's symmetry forbids. Where it makes a site's atoms differ, the largest is given. An NQR line leaves out the hyperfine field of that order, which would split it.", "The remaining notes are on the crystal's structure and ground state.", "r²SCAN can choose the wrong magnetic order, or give one to a crystal that really has none."], "caution": "The crystal's structure or ground state is in some doubt; see the notes after the results.", "values": {"sites": {"Mg1": {"Vzz_1e21_V_per_m2": -0.037, "asymmetry": 0.56, "isotope": "25Mg", "quadrupole_coupling_size_MHz": 0.177, "highest_NQR_line_MHz": 0.051}, "Mg2": {"Vzz_1e21_V_per_m2": 0.035, "asymmetry": 0.02, "isotope": "25Mg", "quadrupole_coupling_size_MHz": 0.17, "highest_NQR_line_MHz": 0.051}, "Mg3": {"Vzz_1e21_V_per_m2": -0.024, "asymmetry": 0.71, "isotope": "25Mg", "quadrupole_coupling_size_MHz": 0.114, "highest_NQR_line_MHz": 0.032}, "Mn": {"Vzz_1e21_V_per_m2": 0.046, "asymmetry": 0.1, "Vzz_axis": "at 16° to its shortest bond (to S)", "isotope": "55Mn", "quadrupole_coupling_size_MHz": 0.369, "highest_NQR_line_MHz": 0.111}, "S1": {"Vzz_1e21_V_per_m2": 0.84, "asymmetry": 0.04, "isotope": "33S", "quadrupole_coupling_size_MHz": 1.4, "highest_NQR_line_MHz": 0.703}, "S2": {"Vzz_1e21_V_per_m2": -0.82, "asymmetry": 0.07, "isotope": "33S", "quadrupole_coupling_size_MHz": 1.38, "highest_NQR_line_MHz": 0.691}}}, "structure": {"cell": {"a": 6.371, "b": 7.359, "c": 6.372, "beta": 109.46}, "sites": [["Mg", "2e", 0, 0.1249, 0.25], ["Mg", "2e", 0, 0.6254, 0.25], ["Mg", "2f", 0.5, 0.3746, 0.25], ["Mn", "2f", 0.5, 0.8741, 0.25], ["S", "4g", 0.2502, 0.3751, 0.4999], ["S", "4g", 0.2503, 0.1247, 0.0001]], "relaxed_in": "r²SCAN", "starting_structure": "a calculated one from the Alexandria database"}, "ground_state": {"method": "r²SCAN", "program": "dft", "energy_above_hull_meV_per_atom": 19, "magnetic_order": "antiferromagnetic"}, "notes_on_the_results": {"notes": ["By Löwdin's projections, Mn's d orbitals hold 5.34 electrons, and dxy + dx²−y² − (dxz + dyz)/2 − dz² is 0.00, with z along the axis of Vzz. These counts move charge from anions to cations, so they compare only between sites with like neighbours, and to about 0.03 electron. A positive imbalance makes Vzz more positive, but uneven p orbitals, which aren't counted, often outweigh it.", "The remaining notes are on the crystal's structure and ground state.", "Without a U, the gap in r²SCAN of a compound with moments on an open d shell can be several times too narrow."]}, "run_times": {"this_property": ["r²SCAN single point with electric field gradients (32 atoms, 64 k-points, spin-polarised): 32 s on 16 vCPUs (AMD EPYC).", "r²SCAN single point (32 atoms, 64 k-points, spin-polarised): 25 s on 16 vCPUs (AMD EPYC).", "Together these used 15 vCPU-minutes."]}}